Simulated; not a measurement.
{"formula": "LaY2Rh9", "space_group": "R-3m", "property": "plasma frequency and Fermi velocity", "method": {"name": "r²SCAN", "program": "The DFT code and BoltzTraP2 26.3.1", "known_error": "In our tests on 28 metals, its plasma frequencies missed the measured ones by 13% in the median and were mostly too high, most of all in the magnets Fe and FeSn, at 1.7 and 2.6 times the measured."}, "notes": ["BoltzTraP2 interpolated the bands from 290 irreducible k-points. The sums over the Fermi surface are at 300 K, without spin–orbit coupling. The plasma frequency is Drude's, unscreened. All electrons are taken to have one mean free path λ, which isn't calculated. Correlations that make electrons heavier are left out."], "values": {"plasma_frequency_eV": 3.76, "rms_fermi_velocity_1e5_m_per_s": 3.23, "resistivity_times_mean_free_path_1e-16_ohm_m2": 12.1, "lowest_plasma_frequency_eV": 3.18, "highest_plasma_frequency_eV": 4.02, "resistivity_times_mean_free_path_along_best_axis_1e-16_ohm_m2": 11.2, "resistivity_times_mean_free_path_along_worst_axis_1e-16_ohm_m2": 14.5}, "structure": {"cell": {"a": 5.267, "c": 26.082}, "sites": [["La", "3a", 0, 0, 0], ["Y", "6c", 0, 0, 0.1393], ["Rh", "3b", 0, 0, 0.5], ["Rh", "6c", 0, 0, 0.3328], ["Rh", "18h", 0.1666, 0.8334, 0.2501]], "relaxed_in": "r²SCAN", "starting_structure": "a calculated one from the Alexandria database"}, "ground_state": {"method": "r²SCAN", "program": "dft", "energy_above_hull_meV_per_atom": 0, "magnetic_order": "none"}, "notes_on_the_results": {"notes": ["The plasma frequency is 4.02 eV in the ab plane and 3.18 along c, with a root mean square of 3.76. On their own k-mesh, these sums have 0.90 states per eV and atom at the Fermi level.", "The resistivity times λ is 11.2 × 10⁻¹⁶ Ω m² in the ab plane and 14.5 along c, with a harmonic mean of 12.1."]}, "run_times": {"this_property": ["r²SCAN single point with band energies (12 atoms, 256 k-points, bands at 48 k-points): 27 s on 4 vCPUs (AMD EPYC).", "r²SCAN single point with band energies, 4 runs (12 atoms, 256 k-points): from 13 s (bands at 132 k-points) to 28 s (bands at 320 k-points) on 16 vCPUs (AMD EPYC), summing to 79 s.", "BoltzTraP2, band interpolation and Boltzmann transport, 3 runs (12 atoms, 9 bands): from 4 s (48 irreducible k-points) to 5 s (290 irreducible k-points) on 4 vCPUs (AMD EPYC), summing to 13 s.", "Together these used 24 vCPU-minutes."]}}